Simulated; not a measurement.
{"material": "amorphous Sb₂₁Se₇₉", "nominal_atomic_percent": {"Sb": 21.0, "Se": 79.0}, "how_its_cells_were_made": "A learned potential (a NEP) made 4 melts of about 100 atoms. Molecular dynamics on the forces of r²SCAN+rVV10, by our DFT code at Γ and a low cutoff, cooled them from 1200 to 300 K at 14 K/ps, under 0.3 GPa. The same functional and build, without spin, then relaxed each glass's atoms and volume at 0 K. The load was chosen to bring six trial glasses near their measured densities when a learned potential cooled them. So fast a quench leaves more disorder than a real glass has, and keeps some of its melt's bonds. The composition may really crystallise or unmix.", "cells": 4, "density": {"method": "The volume that r²SCAN+rVV10 gave in our DFT code, after its own quench.", "known_error": "It wasn't checked against measurements of glasses with Sb or Te.", "g_per_cm3": 4.64}, "thermal_conductivity": {"method": "Calculated by the harmonic theory of Allen and Feldman, in r²SCAN+rVV10 without spin, by our plane-wave PAW DFT code. That relaxed each cell's atoms again at its volume, to 0.003 eV/Å, and found its force constants by perturbation theory, at 300 eV and Γ. They were interpolated to 4×4×4 wavevectors, with the long-ranged forces of the Born charges. A mode's diffusivity sums its couplings to the others by the heat flux, and we gave that sum's delta function a Gaussian's standard deviation of 0.32 to 0.35 meV, which is four spacings of the lower half of the modes. The modes have Bose–Einstein statistics, and the structure is frozen at every temperature. Anharmonicity, the long free paths of sound waves, any electrons' heat and a film's interfaces are left out.", "known_error": "It usually reads low, and it failed its check on changes. For about 35 chalcogenide glasses and films at room temperature, it gave a median of about 0.75 of the measured value, and 0.6 to 1.15 for eight in ten. Most bulk selenides read about 0.7, as did Ge₂Sb₂Te₅, the best-measured film, while one laboratory's films and two Te-rich glasses mostly read high. It followed the changes among bulk Ge–Ga–Se glasses, but among like tellurides it did worse than assuming none. Other temperatures are unchecked, and many such glasses soften or crystallise below 600 K. Those checks were on cells that learned potentials had cooled, and none has tested cells that DFT cooled.", "numerical_tests": "In tests on about ten chalcogenide cells, another k-point moved the value at 300 K by up to 4%, and the recommended 500 eV by about 1% at most. Leaving out the Born charges' forces lowered it by 2 to 6%. VASP's force constants, with our own sum, gave 7% more in one cell. Twice the atoms moved GeSe₂'s by −1 ± 3%.", "at_300_k_w_per_m_k": 0.136, "its_standard_error_over_the_cells": 0.003, "by_cell_at_300_k_w_per_m_k": {"1": 0.142, "2": 0.129, "3": 0.134, "4": 0.138}, "thermal_diffusivity_at_300_k_mm2_per_s": 0.108, "by_temperature_w_per_m_k": {"100 K": 0.126, "150 K": 0.132, "200 K": 0.134, "250 K": 0.135, "300 K": 0.136, "400 K": 0.137, "500 K": 0.137, "600 K": 0.137}}, "thermodynamics": {"method": "Our harmonic sums over the same r²SCAN+rVV10 modes of our DFT code, at constant volume.", "known_error": "They weren't checked against measurements. They leave out anharmonicity, expansion, the glass transition and the configurational entropy.", "heat_capacity_j_per_g_k": {"100 K": 0.213, "150 K": 0.245, "200 K": 0.26, "250 K": 0.268, "300 K": 0.273, "400 K": 0.277, "500 K": 0.28, "600 K": 0.281}, "vibrational_entropy_at_300_k_j_per_k_and_mole_of_atoms": 45.3, "zero_point_energy_mev_per_atom": 22.9}, "vibrations": {"method": "Our sums over the same harmonic r²SCAN+rVV10 modes and Allen–Feldman diffusivities of our DFT code, with the cells pooled. A participation ratio is 1 where all atoms share a mode's energy equally.", "known_error": "They weren't checked against measurements. In four cells of various glasses, VASP's wavenumbers agreed within about 5 cm⁻¹ (root mean square). So small a cell describes the lowest band poorly, and overstates a localised mode's participation ratio.", "columns": ["per cent of the modes", "their mean diffusivity in mm²/s", "per cent of the conductivity at 300 K", "their mean participation ratio at Γ", "per cent of the infrared intensity at Γ, by the Born charges of every cell"], "by_wavenumber_per_cm": {"0 to 20": [4.0, 0.39, 15.1, 0.46, 0.6], "20 to 40": [11.5, 0.246, 27.2, 0.51, 2.6], "40 to 60": [13.1, 0.174, 21.9, 0.49, 4.3], "60 to 80": [11.8, 0.128, 14.4, 0.44, 5.6], "80 to 100": [9.9, 0.094, 8.9, 0.38, 7.3], "100 to 120": [8.7, 0.057, 4.7, 0.28, 7.2], "120 to 140": [4.0, 0.023, 0.8, 0.13, 4.6], "140 to 160": [1.7, 0.012, 0.2, 0.05, 4.4], "160 to 180": [3.1, 0.028, 0.8, 0.09, 16.5], "180 to 200": [6.8, 0.036, 2.2, 0.13, 20.9], "200 to 220": [8.7, 0.029, 2.3, 0.16, 15.3], "220 to 240": [6.2, 0.016, 0.9, 0.1, 6.5], "240 to 260": [6.0, 0.008, 0.4, 0.07, 2.9], "260 to 280": [4.2, 0.005, 0.2, 0.05, 1.1], "280 to 300": [0.4, 0.0, 0.0, 0.02, 0.1], "300 to 320": [0.1, 0.0, 0.0, 0.02, 0.0]}}, "dielectric_response": {"method": "Perturbation theory in r²SCAN+rVV10 by our DFT code, on one shifted k-point, with the ions' part from the harmonic modes at Γ. One soft mode can dominate that part in a cell, so these are medians over every cell.", "known_error": "These weren't checked against measurements, and defect levels in a quenched cell's gap can inflate them. In 99 chalcogenide cells the electronic constant was a median 6% above that of a method in VASP, and the static one 9%.", "electronic_dielectric_constant": 8.63, "static_dielectric_constant": 14.5, "mean_born_charges_e": {"Sb": 2.66, "Se": -0.7}}, "run_times": ["r²SCAN+rVV10 dynamics in our DFT code, for one of a quench's four stages, 16 runs (97 to 104 atoms): 2,321 to 7,985 s each on 16 vCPUs (AMD EPYC, Intel Xeon).", "r²SCAN+rVV10 relaxation in our DFT code, 4 runs (97 to 104 atoms): 176 to 842 s each on 8 vCPUs (Intel Xeon).", "r²SCAN+rVV10 relaxation, perturbation theory with a field and Allen–Feldman sums in our DFT code, 4 runs (97 to 104 atoms): 1,063 to 5,794 s each on 16 vCPUs (Intel Xeon)."]}